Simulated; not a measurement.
{"material": "amorphous SiO₂/largely crystalline HfO₂ with an oxide layer of 75% Tl and 25% Lu", "family": "dipole layers between amorphous silica and largely crystalline hafnia", "design": {"dopant": "Tl", "codopant": "Lu", "share": 25}, "added_cations_1e14_per_cm2": {"Lu": 1.81, "Tl": 5.44}, "method": "Learned potentials made this structure. NEP89 quenched the two films, and PET-MAD relaxed them, and then, with every mass set to 25 u, melted the middle of the stack at 5000 K, held it at 3200 K for 4.5 ps, cooled it to 1400 K in 9 ps and then to 100 K, and relaxed it. r²SCAN at 500 eV (PAW, Γ point, dipole correction) then relaxed it for up to 12 steps, towards 0.12 eV/Å. Atoms tagged 0 stayed where the potentials put them, and those tagged 2 moved as one body. The undoped stacks' and crystalline oxides' values were calculated beforehand in the DFT code, with the same PAW files. A threshold shift is the vacuum step of a blank, which is the same stack with a layer of HfO₂, less this stack's.", "check_against_measurements": "This method missed its check: for six elements, differences between mean shifts were 0.32 V off, where 0.25 was allowed and predicting no change gives 0.44. That supports a large change's direction, and not its size. The other quantities are unchecked. No measured shift was compared for Lu. No measured shift was compared for Tl.", "limits": "There is no silicon channel, gate metal or fixed charge, and the layer was put at the interface by hand. The potentials have no explicit long-range electrostatics. PET-MAD's energies favour large dipoles more than r²SCAN's do, so it probably exaggerates differences between layers. The slab's free faces can set its gap. The melt's height is fixed by an assumed volume for each oxide, which the added thickness mostly repeats.", "note": "This is one small glass. Its step scatters from glass to glass by 0.6 to 1.2 V, depending on the layer, so only the mean of many is a prediction. A state's shares are as the DFT code divides it among the atoms, and another division would give other shares.", "zero_of_the_shifts": "The blank only adds HfO₂ to HfO₂, which should shift nothing, yet its vacuum step lies 0.26 ± 0.05 V from that of the stack with no layer, for an unknown cause. So the zero of these shifts is unsure by about that much, and those from the blank were mostly more negative than the measured ones.", "threshold_shift_of_all_cells_V": {"mean": -0.872, "standard_error": 0.071, "cells": 125, "mean_from_the_stack_with_no_layer": -0.607}, "left_out_of_the_mean_because": "the gap was under 0.2 eV", "r2SCAN": {"vacuum_step_hafnia_less_silica_eV": 0.879, "slab_gap_eV": 0.036, "highest_filled_state_shares": {"O": 0.57, "Si": 0.1, "Hf": 0.02, "Lu": 0.0, "Tl": 0.3}, "lowest_empty_state_shares": {"O": 0.41, "Si": 0.54, "Hf": 0.0, "Lu": 0.0, "Tl": 0.05}, "threshold_shift_V": -2.372, "largest_force_left_eV_per_angstrom": 0.076, "dopants": {"Lu": {"effective_coordination_number": 4.91, "oxygen_bond_angstrom": 2.19, "share_of_its_oxygens_on_Si": 0.3, "share_of_its_oxygens_on_Hf": 0.7}, "Tl": {"effective_coordination_number": 4.07, "oxygen_bond_angstrom": 2.655, "share_of_its_oxygens_on_Si": 0.41, "share_of_its_oxygens_on_Hf": 0.68}}, "Si_O_Si_bridges": 44, "oxygens_on_one_Si": 7, "O_O_bonds": 0}, "structure_from_the_learned_potentials": {"cell_angstrom": [10.5, 10.5, 29.0], "elements": "O Si Si O O Si Si O O Si O O Si O O O O O Si O O O O O O O O O Si O O Si O O O Si Si O O O Si O O O Si O O Si O O Si Si Si O Si O O O O Si O O Si Si Si O Si Si O O O O Hf Hf O Hf Hf O O O Hf Hf O O O O O O O O O O Hf O O O Hf Hf Hf O O O O O O Hf O Hf O O O O O O O O O Hf Hf Hf O O O Hf O O O Hf O O Hf Hf Hf O O Hf O O Hf O O Hf O Hf O Lu Tl Tl O Lu O Tl O O Tl O Tl Tl", "tags": "10001011111010010011000010101010111011110000100001011100011010100010011012111211221212221212222112122111222112121122222121111112121121222211112211111111111111", "positions_angstrom": [[9.818, 10.325, 10.16], [2.773, 7.508, 6.144], [5.548, 6.995, 6.948], [3.584, 1.217, 7.889], [1.252, 8.759, 9.907], [3.217, 6.475, 8.654], [10.252, 4.928, 10.683], [2.902, 3.073, 12.311], [3.316, 0.002, 10.129], [2.203, 9.646, 10.917], [7.868, 1.76, 9.975], [2.497, 7.604, 7.744], [1.837, 2.752, 13.611], [8.548, 8.969, 5.986], [0.393, 4.509, 6.723], [10.206, 6.812, 14.348], [6.854, 7.806, 7.46], [10.115, 5.268, 9.086], [3.536, 1.419, 9.449], [3.141, 8.731, 11.843], [9.142, 8.653, 8.556], [6.147, 5.694, 6.187], [2.276, 0.732, 5.757], [8.913, 0.657, 7.523], [1.312, 4.58, 10.859], [10.33, 0.14, 5.379], [2.292, 3.946, 14.661], [8.212, 4.478, 7.43], [10.138, 10.164, 11.816], [4.796, 1.503, 5.607], [9.224, 3.7, 10.96], [2.027, 4.667, 6.676], [2.979, 6.755, 10.209], [0.303, 2.955, 13.29], [4.004, 4.36, 10.276], [0.05, 9.358, 8.977], [5.307, 3.646, 9.643], [1.23, 0.062, 11.822], [9.252, 0.605, 12.763], [1.653, 6.818, 12.628], [6.69, 4.342, 6.887], [7.545, 0.778, 5.263], [4.416, 7.71, 5.992], [2.776, 3.269, 6.267], [8.012, 1.275, 13.656], [5.593, 3.934, 8.029], [2.401, 5.958, 5.709], [9.656, 5.201, 7.538], [9.346, 6.672, 6.927], [7.411, 2.353, 12.514], [8.824, 0.057, 5.991], [2.61, 3.651, 10.847], [0.033, 7.118, 12.828], [10.062, 8.613, 12.307], [1.202, 10.078, 6.084], [2.55, 5.073, 8.165], [4.798, 6.534, 8.308], [9.842, 6.12, 11.687], [2.333, 2.424, 9.811], [6.364, 1.635, 6.02], [6.637, 3.967, 10.519], [6.475, 1.238, 7.602], [7.804, 3.005, 11.118], [3.366, 1.736, 6.374], [7.773, 1.135, 8.586], [0.888, 9.844, 7.675], [3.032, 7.108, 11.793], [8.456, 7.984, 7.252], [6.737, 3.186, 5.775], [4.187, 6.425, 12.628], [4.982, 2.052, 9.868], [1.851, 8.677, 5.491], [4.862, 3.893, 19.39], [4.781, 2.154, 23.311], [3.593, 6.273, 16.446], [8.184, 5.695, 19.068], [4.862, 7.764, 19.69], [3.03, 1.006, 23.735], [2.567, 10.332, 19.898], [6.052, 7.914, 15.735], [3.028, 10.071, 22.208], [6.533, 10.07, 22.206], [9.703, 4.696, 20.086], [4.78, 3.407, 21.73], [6.67, 4.58, 20.071], [6.532, 8.697, 23.676], [10.031, 8.696, 23.688], [8.291, 8.659, 21.725], [4.782, 9.156, 18.336], [3.028, 6.258, 23.737], [6.552, 9.901, 20.204], [4.78, 0.682, 21.921], [10.028, 4.816, 22.212], [8.28, 5.935, 21.917], [6.531, 1.005, 23.734], [6.881, 7.273, 19.696], [9.153, 2.799, 19.674], [4.78, 7.404, 23.308], [2.604, 5.649, 18.165], [1.272, 8.658, 21.725], [8.283, 3.409, 21.728], [10.02, 9.807, 20.076], [6.265, 0.883, 16.671], [8.694, 3.786, 17.98], [1.279, 0.686, 21.919], [3.027, 4.818, 22.215], [4.779, 5.932, 21.922], [2.348, 1.752, 18.919], [4.57, 1.851, 19.206], [6.532, 3.446, 23.683], [3.201, 4.762, 20.129], [8.282, 0.685, 21.916], [7.035, 0.053, 14.042], [9.453, 7.328, 18.951], [1.279, 3.407, 21.732], [3.026, 8.698, 23.676], [6.53, 6.257, 23.735], [8.282, 2.152, 23.31], [6.53, 4.819, 22.212], [5.795, 6.094, 16.642], [4.781, 8.657, 21.725], [3.041, 3.61, 18.014], [4.877, 6.021, 18.582], [7.352, 2.654, 16.93], [7.803, 6.18, 17.14], [0.925, 8.772, 17.536], [0.372, 2.046, 19.183], [8.282, 7.404, 23.308], [2.774, 7.413, 19.423], [10.026, 3.444, 23.686], [1.289, 8.871, 19.456], [5.874, 0.373, 18.611], [1.277, 7.406, 23.309], [0.88, 5.852, 17.377], [10.027, 6.253, 23.737], [10.03, 10.066, 22.21], [10.03, 1.001, 23.737], [1.278, 5.933, 21.921], [7.193, 9.531, 15.866], [5.554, 5.211, 14.9], [2.427, 0.929, 17.248], [8.282, 8.841, 19.58], [3.03, 3.447, 23.687], [1.279, 2.152, 23.314], [7.559, 9.58, 17.894], [3.521, 5.562, 14.48], [10.076, 4.298, 15.157], [3.967, 2.417, 15.927], [8.985, 8.967, 15.659], [9.979, 7.329, 16.643], [8.201, 2.129, 15.042], [3.089, 9.207, 16.233], [7.517, 1.756, 18.803], [5.932, 3.927, 17.423], [0.321, 0.7, 15.82], [2.314, 1.331, 14.211], [4.411, 0.567, 13.153], [6.764, 6.737, 13.324]]}, "structure_after_r2SCAN": {"cell_angstrom": [10.5, 10.5, 29.0], "elements": "O Si Si O O Si Si O O Si O O Si O O O O O Si O O O O O O O O O Si O O Si O O O Si Si O O O Si O O O Si O O Si O O Si Si Si O Si O O O O Si O O Si Si Si O Si Si O O O O Hf Hf O Hf Hf O O O Hf Hf O O O O O O O O O O Hf O O O Hf Hf Hf O O O O O O Hf O Hf O O O O O O O O O Hf Hf Hf O O O Hf O O O Hf O O Hf Hf Hf O O Hf O O Hf O O Hf O Hf O Lu Tl Tl O Lu O Tl O O Tl O Tl Tl", "tags": "10001011111010010011000010101010111011110000100001011100011010100010011012111211221212221212222112122111222112121122222121111112121121222211112211111111111111", "positions_angstrom": [[9.88, 10.354, 10.131], [2.773, 7.508, 6.144], [5.548, 6.995, 6.948], [3.584, 1.217, 7.889], [1.29, 8.752, 9.867], [3.217, 6.475, 8.654], [10.333, 5.004, 10.675], [3.148, 3.355, 12.396], [3.488, -0.106, 10.005], [2.326, 9.617, 10.814], [8.118, 2.151, 9.7], [2.497, 7.604, 7.744], [2.057, 2.78, 13.629], [8.548, 8.969, 5.986], [0.393, 4.509, 6.723], [10.228, 6.772, 14.21], [6.854, 7.806, 7.46], [10.115, 5.268, 9.086], [3.655, 1.38, 9.462], [3.229, 8.728, 11.8], [9.142, 8.653, 8.556], [6.147, 5.694, 6.187], [2.276, 0.732, 5.757], [8.913, 0.657, 7.523], [1.369, 4.545, 10.797], [10.33, 0.14, 5.379], [2.496, 3.872, 14.778], [8.212, 4.478, 7.43], [10.333, 10.252, 11.749], [4.796, 1.503, 5.607], [9.248, 3.909, 11.142], [2.027, 4.667, 6.676], [2.994, 6.752, 10.202], [0.565, 3.069, 13.19], [4.04, 4.373, 10.202], [0.05, 9.358, 8.977], [5.362, 3.661, 9.637], [1.416, 0.144, 11.654], [9.503, 0.78, 12.622], [1.756, 6.829, 12.603], [6.69, 4.342, 6.887], [7.545, 0.778, 5.263], [4.416, 7.71, 5.992], [2.776, 3.269, 6.267], [8.215, 1.351, 13.458], [5.593, 3.934, 8.029], [2.401, 5.958, 5.709], [9.656, 5.201, 7.538], [9.346, 6.672, 6.927], [7.455, 2.297, 12.312], [8.824, 0.057, 5.991], [2.704, 3.677, 10.881], [0.166, 7.196, 12.747], [10.274, 8.737, 12.332], [1.202, 10.078, 6.084], [2.55, 5.073, 8.165], [4.798, 6.534, 8.308], [10.0, 6.326, 11.516], [2.47, 2.329, 9.999], [6.364, 1.635, 6.02], [6.658, 4.077, 10.51], [6.475, 1.238, 7.602], [7.879, 3.128, 11.023], [3.366, 1.736, 6.374], [7.773, 1.135, 8.586], [0.888, 9.844, 7.675], [3.122, 7.108, 11.789], [8.456, 7.984, 7.252], [6.737, 3.186, 5.775], [4.331, 6.411, 12.522], [5.092, 2.051, 9.856], [1.851, 8.677, 5.491], [5.382, 3.914, 19.103], [5.337, 2.152, 22.984], [4.169, 6.074, 16.015], [8.717, 5.702, 18.78], [5.412, 7.759, 19.363], [3.586, 1.004, 23.409], [3.117, 10.318, 19.586], [6.58, 7.887, 15.411], [3.584, 10.07, 21.881], [7.089, 10.068, 21.88], [10.244, 4.688, 19.756], [5.336, 3.405, 21.403], [7.207, 4.582, 19.742], [7.088, 8.695, 23.35], [10.587, 8.694, 23.361], [8.847, 8.657, 21.398], [5.326, 9.149, 18.004], [3.584, 6.256, 23.41], [7.068, 9.869, 19.891], [5.336, 0.68, 21.594], [10.584, 4.814, 21.886], [8.836, 5.933, 21.59], [7.087, 1.003, 23.408], [7.419, 7.274, 19.388], [9.668, 2.787, 19.376], [5.336, 7.403, 22.981], [3.16, 5.649, 17.784], [1.828, 8.657, 21.398], [8.839, 3.407, 21.401], [10.564, 9.811, 19.75], [6.694, 0.896, 16.422], [9.188, 3.776, 17.685], [1.835, 0.684, 21.592], [3.583, 4.816, 21.888], [5.335, 5.93, 21.595], [2.882, 1.759, 18.657], [5.075, 1.872, 18.938], [7.088, 3.445, 23.356], [3.742, 4.808, 19.797], [8.838, 0.684, 21.589], [7.309, 0.083, 13.847], [9.981, 7.343, 18.642], [1.835, 3.406, 21.405], [3.582, 8.696, 23.349], [7.086, 6.255, 23.408], [8.838, 2.15, 22.983], [7.086, 4.817, 21.885], [6.339, 6.054, 16.269], [5.337, 8.655, 21.398], [3.546, 3.596, 17.724], [5.4, 6.042, 18.216], [7.811, 2.653, 16.685], [8.324, 6.18, 16.85], [1.392, 8.91, 17.223], [0.89, 2.033, 18.853], [8.838, 7.403, 22.981], [3.303, 7.422, 19.016], [10.582, 3.443, 23.359], [1.831, 8.869, 19.156], [6.353, 0.387, 18.359], [1.833, 7.404, 22.982], [1.435, 5.995, 16.993], [10.583, 6.251, 23.41], [10.586, 10.065, 21.883], [10.586, 1.0, 23.41], [1.834, 5.931, 21.594], [7.638, 9.546, 15.622], [6.235, 5.139, 14.519], [3.007, 0.912, 16.988], [8.815, 8.856, 19.286], [3.586, 3.445, 23.36], [1.835, 2.15, 22.987], [8.085, 9.612, 17.607], [4.148, 5.086, 14.158], [10.498, 4.382, 15.1], [4.376, 2.333, 15.693], [9.465, 9.115, 15.365], [10.406, 7.43, 16.399], [8.494, 2.247, 14.777], [3.57, 9.143, 15.941], [8.013, 1.748, 18.553], [6.388, 3.91, 17.105], [0.592, 0.705, 16.015], [2.528, 1.303, 14.022], [4.622, 0.469, 13.011], [7.027, 6.928, 12.967]]}, "run_times": ["melt and quench of 2 cells with the learned potential PET-MAD, 64 runs (158 atoms): 1,978 to 5,809 s each on 4 vCPUs (AMD EPYC, Intel Xeon).", "r²SCAN relaxation, 126 runs (158 atoms): 113 to 1,008 s each on 16 vCPUs (AMD EPYC, Intel Xeon).", "HSE06 single point, 3 runs (158 atoms): 393 to 486 s each on 16 vCPUs (AMD EPYC)."]}